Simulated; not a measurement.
{"formula": "Sr6AuP2N", "space_group": "P2_1/c", "property": "Mössbauer parameters", "of": {"nucleus": "197Au"}, "method": {"name": "r²SCAN+rVV10", "program": "dft", "known_error": "Those of linear gold(I) were 11 to 38% too small, and those of square-planar gold(III) up to 1.9 mm/s off, most of all where the measured one is near zero."}, "notes": ["Spin–orbit coupling is left out, which can move the gradients at and beside Au. In our tests it moved some heavy elements' by next to nothing, and Bi's in Bi₂Se₃ by over half.", "The line was fitted to shifts from −1.47 to +2.45 mm/s, so one outside that range may be further off.", "The remaining notes are on the crystal's structure and ground state.", "The ground state's two gaps alone don't show whether spin–orbit coupling has inverted the bands."], "caution": "The crystal's structure or ground state is in some doubt; see the notes after the results.", "structure": {"cell": {"a": 7.219, "b": 7.828, "c": 12.127, "beta": 121.3}, "sites": [["Sr", "4e", 0.1439, 0.168, 0.4386], ["Sr", "4e", 0.2644, 0.7114, 0.4174], ["Sr", "4e", 0.4318, 0.0658, 0.2747], ["Au", "2a", 0, 0, 0], ["P", "4e", 0.1865, 0.0989, 0.7327], ["N", "2d", 0.5, 0, 0.5]], "relaxed_in": "r²SCAN+rVV10", "starting_structure": "a calculated one from the Alexandria database"}, "values": {"sites": {"Au": {"isomer_shift_mm_per_s": null, "quadrupole_splitting_mm_per_s": -5.86, "Vzz_1e21_V_per_m2": -54.9, "asymmetry": 0.19, "Vzz_axis": "at 78° to its shortest bond (to Sr)"}}}, "ground_state": {"method": "r²SCAN+rVV10", "program": "dft", "energy_above_hull_meV_per_atom": 98, "magnetic_order": "none"}, "notes_on_the_results": {"notes": ["The parameters are for atoms at rest. Velocities are for the γ ray of 77.3 keV. The splitting has the sign of eQVzz, for the ground level's tabulated quadrupole moment Q of +547 mb (Stone, IAEA, INDC(NDS)-0833, 2021).", "At Au the isomer shift comes out as +8.65 mm/s.", "By Löwdin's projections in the DFT code, Au's d orbitals hold 9.69 electrons, and dxy + dx²−y² − (dxz + dyz)/2 − dz² is +0.02, with z along the axis of Vzz. These counts move charge from anions to cations, so they compare only between sites with like neighbours, and to about 0.03 electron. A positive imbalance makes Vzz more positive, but uneven p orbitals, which aren't counted, often outweigh it.", "The isomer shift is against a source in Pt, from the density at the nucleus by a straight line that is fitted to the measured shifts of 12 sites. It misses those by nearly a fifth of their range, so the shift isn't given as a value.", "The remaining notes are on the crystal's structure and ground state.", "In r²SCAN+rVV10, a gap as narrow as this crystal's is often half the real one, or less."]}, "run_times": {"this_property": ["r²SCAN+rVV10 single point with electric field gradients (20 atoms, 72 k-points): 53 s on 4 vCPUs (Intel Xeon).", "r²SCAN+rVV10 single point (20 atoms, 72 k-points): 28 s on 16 vCPUs (Intel Xeon).", "Together these used 11 vCPU-minutes."]}}